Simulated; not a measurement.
{"formula": "CaMn3Cl8", "space_group": "R-3m", "property": "effective masses", "method": {"name": "r²SCAN+U+rVV10 without spin–orbit coupling or phonons, as the bare bands' conductivity masses, averaged over each edge's carriers at 300 K", "program": "The DFT code and BoltzTraP2 26.3.1"}, "notes": ["A carrier's mass is the harmonic mean over directions.", "The distance to the next band is the least at one k-point, among the states within 0.1 eV of the edge.", "The moments are held in their order, which a real crystal may have lost at 300 K. Another order, even of nearly the same energy, can halve or double a heavy mass.", "Values are capped at 50 mₑ. A heavier mass is only rough, and the interpolation's noise can make it far too light.", "These masses can depend strongly on the U, and with the same U two codes differed by a quarter in one of our tests. Real carriers in such a crystal may hop as small polarons, which are left out.", "The remaining notes are on the crystal's structure and ground state.", "In our tests on five chlorides and bromides, the gap in r²SCAN with a U was up to 1.5 eV too narrow.", "r²SCAN+U+rVV10 can choose the wrong magnetic order, or give one to a crystal that really has none."], "caution": "Some of these results are doubtful; see the notes after them.", "structure": {"cell": {"a": 7.57, "c": 17.396}, "sites": [["Ca", "3a", 0, 0, 0], ["Mn", "9e", 0.5, 0, 0], ["Cl", "6c", 0, 0, 0.2538], ["Cl", "18h", 0.1576, 0.8424, 0.5862]], "relaxed_in": "r²SCAN+U+rVV10 (U = 1.7 eV on Mn)", "starting_structure": "a calculated one from the Alexandria database"}, "values": {"electron_mass_mₑ": 2.4, "electron_masses_by_direction_mₑ": {"in the ab plane": 1.6, "along c": "over 50"}, "electron_density_of_states_mass_mₑ": 4.7, "effective_density_of_conduction_states_at_300_K_per_cm3": 2.6e+20, "distance_to_the_next_conduction_band_of_its_spin_eV": 0.0, "hole_mass_mₑ": 4.4, "hole_masses_by_direction_mₑ": {"in the ab plane": 2.9, "along c": "over 50"}, "hole_density_of_states_mass_mₑ": 8.0, "effective_density_of_valence_states_at_300_K_per_cm3": 5.6e+20, "distance_to_the_next_valence_band_of_its_spin_eV": 0.0}, "ground_state": {"method": "r²SCAN+U+rVV10", "program": "dft", "energy_above_hull_meV_per_atom": 20, "magnetic_order": "antiferromagnetic", "kind_of_order_is_decided_in_this_method": false}, "notes_on_the_results": {"notes": ["Electrons: 1.59 mₑ in the ab plane and 490 along c, with a harmonic mean of 2.38. Their density-of-states mass, with all bands and valleys, is 4.74 mₑ. Two bands of one spin meet at the edge, to within 5 meV.", "Holes: 2.92 mₑ in the ab plane and 830 along c, with a harmonic mean of 4.38. Their density-of-states mass, with all bands and valleys, is 7.96 mₑ. At the edge's own wavevector, the next band of its spin lies 0.02 eV lower. Among the states within 0.1 eV of the edge, that vertical distance falls to zero.", "The magnetic cell is twice as large as the crystal's primitive cell. That folds the bands, so the next band can be the same one, brought from another wavevector.", "The remaining notes are on the crystal's structure and ground state.", "The crystal's relaxation began in space group C2/m with 12 atoms in the primitive cell, and ended within 0.03 Å of the higher symmetry of space group R-3m.", "The magnetic order is undecided, since the lowest states are too close to rank with confidence.", "The gap depends on the order: in r²SCAN+U+rVV10 and on the same k-points, another state, with a net moment of 15.0 μB per formula unit, has a gap that is 0.19 eV narrower."], "on_the_method": {"known_error": "We have no test on magnets or on bands as narrow as its holes', whose masses depend strongly on the functional and the U, and whose real carriers often hop as small polarons."}}, "run_times": {"this_property": ["r²SCAN+U+rVV10 single point with band energies, 8 runs (24 atoms, 72 k-points, spin-polarised): from 11 s (bands at 1 k-point) to 2.4 min (bands at 160 k-points) on 16 vCPUs, summing to 10 min.", "BoltzTraP2, band interpolation and Boltzmann transport (24 atoms, 22 bands, 325 irreducible k-points): 6 s on 4 vCPUs (AMD EPYC).", "Together these used 2.7 vCPU-hours."]}}